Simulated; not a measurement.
{"title": "On HfF₄(100), one Hf atom takes 4 H in exchange for the surface's halide", "sort": "ligand exchange", "process": "A model of a step in thermal atomic layer etching. Materials and reagents are varied systematically, so this pair needn't be a known or workable etch.", "surface": "HfF₄(100). The reacting atom is one of the top Hf atoms, chosen for its low coordination. It starts with 6 F as neighbours, of which 1 F is terminal.", "notation": "Each energy is that of its equation's right side less the left, so it's negative where energy is released. What isn't in square brackets is a gas.", "series": [{"series": "On fluorides and fluorinated surfaces, a metal atom takes 4 H in exchange for the surface's halide", "what_changes": "the surface", "here": "HfF₄(100)"}, {"series": "On surfaces of HfF₄, a metal atom takes 4 H in exchange for the surface's halide", "what_changes": "the face or the site", "here": "HfF₄(100)"}, {"series": "On HfF₄(100), one Hf atom takes 4 of an anionic ligand in exchange for the surface's halide", "what_changes": "the ligand", "here": "H"}, {"series": "On HfF₄(100), one Hf atom takes one H after another", "what_changes": "their number", "here": 4}, {"series": "On fluorides and fluorinated surfaces, a metal atom takes as many H as its valence", "what_changes": "the surface", "here": "HfF₄(100)"}], "method": {"slab": "The slab was cut from the crystal, at r²SCAN+rVV10's lattice, as a stoichiometric and nonpolar one whose ending the learned potential PET-MAD chose. Both its sides were relaxed in r²SCAN+rVV10 before its lowest atoms were held. For this record DFT relaxed all but the 54 held atoms of the slab's 160 (Hf₃₂F₁₂₈), in a periodic cell of 12.51 by 12.51 Å at 104° (1.52 nm²) that is 32.5 Å high.", "dft": "Plane-wave PAW DFT in our DFT code, with a cutoff of 570 eV (around which the plane waves fade out), the Γ point alone, Gaussian smearing of 0.02 eV and a dipole correction. Each gas is one molecule in a box, at the same cutoff. Structures were converged on r²SCAN+rVV10's own forces, to 0.03 eV/Å unless a doubt says otherwise, by our optimiser, in which a learned potential only chooses the next point. Each energy is then a single point with a search for lower electronic states, magnetic ones included. The values in HSE06-D3(BJ), rev-vdW-DF2, RPBE and ωB97M-V are such single points on r²SCAN+rVV10's structures, and not those methods' own minima or saddles. RPBE has no dispersion term, so can put a state that dispersion binds, as it does a large adsorbed molecule, far too high.", "search": "Each changed surface was searched with the potential PET-MAD-S 1.6, learned from r²SCAN without spin, with D3(BJ) added, in 432 to 528 relaxations from random starts, short hot dynamics, ligands placed anew and hops of anions. Only forms in which every ligand is whole and bonded to the reacting atom, and no other metal atom has moved by over 1.6 Å, were counted. Those counts include a deeper search, from new starts and with more moves of anions, for the surface with 3 H on its Hf atom and 3 F fewer, the surface with 4 H on its Hf atom and 4 F fewer and the surface without its Hf atom and 4 F. The vacancy was also searched without the limit on moves, which gained 0.1 eV at most. Molecules' shapes and spins were searched with the learned potential OrbMol-v2. DFT relaxed the lowest one or few of each, and its own lowest is given. A lower form may exist.", "crystal": "The bulk crystal is HfF₄ in the space group C2/c, relaxed in r²SCAN+rVV10, with a 3×3×4 mesh of k-points."}, "known_errors": ["This sort missed our check against the temperatures at which chlorosilanes and TiCl₄ begin to etch fluoride powders, which tests only an order. Over 17 cases, the energy of an atom's whole removal from one flat face in r²SCAN+rVV10 put 28 of 38 like pairs (74%) in the measured order, where the mark was 75% and chance gives 50%. Those cases rest on seven slabs, and no other ligand or sort of surface was tested.", "A search with twice the effort and another seed led DFT to a form of one of the changed surfaces over 0.1 eV lower in 11 of 46 repeated cases (by up to 1.33 eV). Those repeats were made without any deeper search. On halides, slabs with 1.5 to 2.1 times the atoms changed 12 cases' energies by 0.076 eV on average (2.1% of their mean size), and by at most 0.22. VASP, on the same structures and where it found the same total moments, changed 26 cases' energies by 0.035 eV on average (1.3% of their mean size), and by at most 0.18. A finer k-mesh changed 24 cases' energies by 0.007 eV on average (0.2% of their mean size), and by at most 0.08.", "With two or more ligands on the atom, one search alone can miss a far lower form. ", "Molecules and crystals passed our check of the changes between like cases, against measured or tabulated enthalpies, which include the vibrations that these energies lack. r²SCAN+rVV10's mean errors, with their shares of the enthalpies' mean size, were 0.17 eV (5%) for 19 sublimations of halides, 0.10 eV (9%) for 13 gaseous dimers and adducts, 0.31 eV (33%) for 9 gas reactions that each exchange two to four F for Cl (half of it from InF₃ alone) and 0.33 eV (35%) for 4 reactions that form gaseous acetylacetonates. In the first two groups its values mostly lie above the enthalpies. On r²SCAN+rVV10's structures the four shares were 4, 8, 50 and 52% in HSE06-D3(BJ); 11, 10, 39 and 46% in rev-vdW-DF2; 43, 42, 41 and 53% in RPBE; 4, 5, 35 and 24% in ωB97M-V.", "Energies are electronic ones, extrapolated to no smearing, with no zero-point, thermal or entropy terms and no spin–orbit coupling. They hold for this slab and coverage, and the slab's size wasn't varied for this case.", "These are differences between minima. No barrier was calculated, nor any decomposition of the ligands, and each gas is the one written molecule, though some would condense or form larger ones."], "values": [{"quantity": "energy to take up the last ligand from its acid", "definition": "[the surface with 3 H on its Hf atom and 3 F fewer] + H₂ → [the surface with 4 H on its Hf atom and 4 F fewer] + HF", "eV": {"r²SCAN+rVV10": 2.13, "HSE06-D3(BJ)": 1.9, "rev-vdW-DF2": 2.0, "RPBE": 1.88, "ωB97M-V": 2.09}, "agreement": "The 4 methods with dispersion agree on the sign, and span 0.23 eV, or 11% of r²SCAN+rVV10's value. RPBE, without dispersion, has the same sign as r²SCAN+rVV10."}, {"quantity": "energy for the atom to leave with its ligands", "definition": "[the surface with 4 H on its Hf atom and 4 F fewer] → [the surface without its Hf atom and 4 F] + HfH₄", "eV": {"r²SCAN+rVV10": 4.33, "HSE06-D3(BJ)": 4.14, "rev-vdW-DF2": 3.78, "RPBE": 2.26, "ωB97M-V": 4.13}, "agreement": "The 4 methods with dispersion agree on the sign, and span 0.55 eV, or 13% of r²SCAN+rVV10's value. RPBE, without dispersion, has the same sign as r²SCAN+rVV10."}, {"quantity": "energy for the atom to leave as its plain halide", "definition": "[the starting surface] → [the surface without its Hf atom and 4 F] + HfF₄", "eV": {"r²SCAN+rVV10": 3.65, "HSE06-D3(BJ)": 3.23, "rev-vdW-DF2": 2.69, "RPBE": 0.81, "ωB97M-V": 3.69}, "agreement": "The 4 methods with dispersion agree on the sign, and span 1.00 eV, or 27% of r²SCAN+rVV10's value. RPBE, without dispersion, has the same sign as r²SCAN+rVV10."}, {"quantity": "energy of the whole removal from this site", "definition": "[the starting surface] + 4 H₂ → [the surface without its Hf atom and 4 F] + HfH₄ + 4 HF", "eV": {"r²SCAN+rVV10": 13.27, "HSE06-D3(BJ)": 12.04, "rev-vdW-DF2": 12.1, "RPBE": 9.74, "ωB97M-V": 12.7}, "agreement": "The 4 methods with dispersion agree on the sign, and span 1.23 eV, or 9% of r²SCAN+rVV10's value. RPBE, without dispersion, has the same sign as r²SCAN+rVV10."}, {"quantity": "energy of the whole removal from the bulk crystal", "definition": "[one Hf atom's share of the bulk crystal] + 4 H₂ → HfH₄ + 4 HF", "eV": {"r²SCAN+rVV10": 12.35, "HSE06-D3(BJ)": 11.19, "rev-vdW-DF2": 11.39, "RPBE": 9.42, "ωB97M-V": 11.78}, "agreement": "The 4 methods with dispersion agree on the sign, and span 1.16 eV, or 9% of r²SCAN+rVV10's value. RPBE, without dispersion, has the same sign as r²SCAN+rVV10."}, {"quantity": "energy to take up the last ligand from another reagent", "definition": "[the surface with 3 H on its Hf atom and 3 F fewer] + SiH₄ → [the surface with 4 H on its Hf atom and 4 F fewer] + SiH₃F", "eV": {"r²SCAN+rVV10": 0.98, "HSE06-D3(BJ)": 0.9, "rev-vdW-DF2": 0.9, "RPBE": 0.91, "ωB97M-V": 0.99}, "agreement": "The 4 methods with dispersion agree on the sign, and span 0.09 eV, or 9% of r²SCAN+rVV10's value. RPBE, without dispersion, has the same sign as r²SCAN+rVV10."}, {"quantity": "energy of the whole removal from this site by that reagent", "definition": "[the starting surface] + 4 SiH₄ → [the surface without its Hf atom and 4 F] + HfH₄ + 4 SiH₃F", "eV": {"r²SCAN+rVV10": 8.65, "HSE06-D3(BJ)": 8.04, "rev-vdW-DF2": 7.7, "RPBE": 5.85, "ωB97M-V": 8.28}, "agreement": "The 4 methods with dispersion agree on the sign, and span 0.95 eV, or 11% of r²SCAN+rVV10's value. RPBE, without dispersion, has the same sign as r²SCAN+rVV10."}], "notes": ["In the search for the surface with 3 H on its Hf atom and 3 F fewer, the learned potential met a form 3.19 eV below its own lowest, in which a ligand broke up or bonded to another atom than a metal's, and which DFT didn't calculate. That potential is unreliable where electrons pass to such a metal: it put a hydride on ZrF₄ 2.2 eV lower with its H moved to an F, which in r²SCAN+rVV10 is 2.7 eV higher.", "With 3 H, a form with a ligand on a neighbouring atom may lie lower.", "With 3 H, 2 H lie under the surface, and no way there was calculated. So that state's energy isn't that of binding on top.", "In the search for the surface with 4 H on its Hf atom and 4 F fewer, the learned potential met a form 2.95 eV below its own lowest, in which a ligand broke up or bonded to another atom than a metal's, and which DFT didn't calculate. That potential is unreliable where electrons pass to such a metal: it put a hydride on ZrF₄ 2.2 eV lower with its H moved to an F, which in r²SCAN+rVV10 is 2.7 eV higher.", "With 4 H, a form with a ligand on a neighbouring atom may lie lower.", "With 4 H, 3 H lie under the surface, and no way there was calculated. So that state's energy isn't that of binding on top."], "states": {"about": "All of these are r²SCAN+rVV10's, unless a key names another method. An atom's number is its place in the cell, and a bonded neighbour is any atom within about 1.3 times the sum of the covalent radii. A slab's gap and edges are those of the whole thin slab at its k-points, surface states and underside included, so they aren't the material's own. Where a molecule has no bound empty level, its LUMO is a state of its box. The dipole is the whole cell's, and is positive where its positive end is on top. Numbers differ from state to state. Positions are those of the reacting atom, its ligands and their bonded neighbours, or of the atoms around a vacancy, with the vacuum along +z.", "each": [{"state": "the starting surface", "formula": "Hf₃₂F₁₂₈", "bonded_neighbours_Å": {"Hf30": "F148 1.87, F128 2.01, F134 2.02, F117 2.02, F139 2.04, F109 2.11"}, "bonds_that_tie_it_to_the_surface_Å": {"Hf30": [2.01, 2.02, 2.02, 2.04, 2.11]}, "bader_charges_e": {"Hf30": 2.91}, "gap_eV": {"r²SCAN+rVV10": 6.05, "HSE06-D3(BJ)": 7.61}, "band_edges_from_the_vacuum_eV": {"r²SCAN+rVV10": {"highest_filled": -10.83, "lowest_empty": -4.78}, "HSE06-D3(BJ)": {"highest_filled": -11.99, "lowest_empty": -4.38}}, "dipole_e_Å": 0.0, "positions_Å": "Hf30 4.20 6.51 17.83; F109 5.38 6.00 16.17; F117 4.10 4.52 18.15; F128 5.95 7.34 18.35; F134 3.69 8.34 17.14; F139 2.76 6.08 16.46; F148 3.32 6.80 19.46"}, {"state": "the surface with 3 H on its Hf atom and 3 F fewer", "formula": "Hf₃₂H₃F₁₂₅", "other_starts_relaxed_by_dft_lie_higher_by_eV": [0.07, 0.17, 0.22, 0.23], "bonded_neighbours_Å": {"Hf30": "H159 1.84, H160 2.01, H158 2.04, F116 1.87, F145 2.13, F133 2.19, F127 2.22"}, "bonds_that_tie_it_to_the_surface_Å": {"Hf30": [2.13, 2.19, 2.22]}, "ligands'_bonds_to_metal_atoms_Å": ["H: H158–Hf30 2.04, H158–Hf31 1.97", "H: H159–Hf30 1.84", "H: H160–Hf29 1.96, H160–Hf30 2.01"], "rise_from_its_starting_place_Å": -0.08, "bader_charges_e": {"Hf30": 2.6, "H158": -0.57, "H159": -0.52, "H160": -0.57, "sum over the ligands": -1.65}, "gap_eV": {"r²SCAN+rVV10": 3.08, "HSE06-D3(BJ)": 4.11}, "dipole_e_Å": -0.01}, {"state": "the surface with 4 H on its Hf atom and 4 F fewer", "formula": "Hf₃₂H₄F₁₂₄", "other_starts_relaxed_by_dft_lie_higher_by_eV": [0.0, 0.04, 0.31], "bonded_neighbours_Å": {"Hf30": "H157 1.88, H160 1.97, H159 1.97, H158 1.98, F142 1.90, F132 2.12, F126 2.16"}, "bonds_that_tie_it_to_the_surface_Å": {"Hf30": [2.12, 2.16]}, "ligands'_bonds_to_metal_atoms_Å": ["H: H157–Hf22 2.01, H157–Hf30 1.88", "H: H158–Hf30 1.98, H158–Hf31 1.93", "H: H159–Hf24 1.97, H159–Hf30 1.97", "H: H160–Hf24 2.10, H160–Hf30 1.97"], "rise_from_its_starting_place_Å": -0.38, "bader_charges_e": {"Hf30": 2.54, "H157": -0.54, "H158": -0.56, "H159": -0.53, "H160": -0.55, "sum over the ligands": -2.19}, "gap_eV": {"r²SCAN+rVV10": 4.29, "HSE06-D3(BJ)": 5.34}, "band_edges_from_the_vacuum_eV": {"r²SCAN+rVV10": {"highest_filled": -8.97, "lowest_empty": -4.68}, "HSE06-D3(BJ)": {"highest_filled": -9.61, "lowest_empty": -4.27}}, "dipole_e_Å": 0.07, "positions_Å": "Hf22 7.15 5.67 15.06; Hf24 3.09 3.01 17.65; Hf30 4.26 6.18 17.45; Hf31 1.38 5.33 15.02; F126 5.73 7.67 17.97; F132 3.35 8.08 17.24; F142 5.30 5.17 18.69; H157 5.38 5.98 15.97; H158 2.84 6.00 16.08; H159 4.12 4.37 16.66; H160 2.85 5.02 18.19"}, {"state": "H₂", "formula": "H₂", "bonded_neighbours_Å": {"H1": "H2 0.74"}, "bader_charges_e": {"H1": 0.0, "H2": 0.0}}, {"state": "HF", "formula": "HF", "bonded_neighbours_Å": {"H1": "F2 0.92"}, "bader_charges_e": {"H1": 0.72, "F2": -0.72}}, {"state": "the surface without its Hf atom and 4 F", "formula": "Hf₃₁F₁₂₄", "other_starts_relaxed_by_dft_lie_higher_by_eV": [0.05, 0.13, 0.31], "bonded_neighbours_Å": {"F136": "Hf30 1.91", "F115": "Hf24 1.88", "Hf21": "F126 1.88, F138 1.89, F108 2.01, F109 2.11, F125 2.13, F112 2.14", "Hf24": "F115 1.88, F140 1.89, F141 2.03, F116 2.07, F121 2.11, F130 2.13", "Hf29": "F143 1.86, F129 2.03, F123 2.05, F128 2.06, F127 2.06, F137 2.08", "Hf22": "F52 2.02, F50 2.03, F112 2.04, F53 2.04, F45 2.08, F118 2.08, F111 2.09", "F126": "Hf21 1.88", "Hf25": "F139 1.88, F131 1.91, F122 2.13, F141 2.14, F117 2.15, F114 2.16, F108 2.20"}, "gap_eV": {"r²SCAN+rVV10": 5.8, "HSE06-D3(BJ)": 7.39}, "dipole_e_Å": -0.1, "positions_Å": "Hf21 -1.84 -3.47 17.81; Hf22 -2.16 -6.42 15.01; Hf24 2.93 2.53 17.92; Hf25 -0.41 0.39 17.89; Hf29 2.57 10.26 16.90; F115 2.97 4.06 19.01; F126 -1.27 -4.56 19.22; F136 2.88 6.15 16.21"}, {"state": "HfH₄", "formula": "HfH₄", "bonded_neighbours_Å": {"Hf1": "H2 1.82, H4 1.82, H3 1.82, H5 1.83"}, "bader_charges_e": {"Hf1": 2.21, "H2": -0.55, "H3": -0.55, "H4": -0.55, "H5": -0.55}, "homo_lumo_gap_eV": {"r²SCAN+rVV10": 4.67, "HSE06-D3(BJ)": 5.68}, "positions_Å": "Hf1 7.76 8.15 7.89; H2 7.14 9.23 6.56; H3 7.94 9.11 9.43; H4 9.38 7.47 7.40; H5 6.59 6.77 8.17"}, {"state": "HfF₄", "formula": "HfF₄", "bonded_neighbours_Å": {"Hf1": "F5 1.89, F2 1.89, F4 1.89, F3 1.89"}, "bader_charges_e": {"Hf1": 2.78, "F5": -0.69}}, {"state": "SiH₄", "formula": "SiH₄", "bonded_neighbours_Å": {"Si1": "H2 1.48, H4 1.48, H3 1.48, H5 1.48"}, "bader_charges_e": {"Si1": 2.77, "H5": -0.69}}, {"state": "SiH₃F", "formula": "SiH₃F", "bonded_neighbours_Å": {"Si1": "H3 1.48, H2 1.48, H4 1.48, F5 1.60"}, "bader_charges_e": {"Si1": 2.96, "H4": -0.7, "F5": -0.87}}]}, "run_times": ["r²SCAN+rVV10 relaxation in our DFT code, with the learned potential PET-MAD choosing the steps, 18 runs (155 to 160 atoms): 59 to 379 s each on 16 vCPUs (AMD EPYC, Intel Xeon).", "r²SCAN+rVV10 single point in our DFT code, with a search for lower electronic states, 18 runs (155 to 160 atoms): 144 to 1,037 s each on 16 vCPUs (AMD EPYC, Intel Xeon).", "search for low forms with the learned potential PET-MAD and D3(BJ), 9 runs (155 to 160 atoms): 1,846 to 5,680 s each on 16 vCPUs (AMD EPYC, Intel Xeon).", "search for low forms with the learned potential PET-MAD and D3(BJ), 3 runs (155 to 160 atoms): 2,916 to 3,122 s each on 32 vCPUs (AMD EPYC).", "rev-vdW-DF2 single point in our DFT code, with a search for lower electronic states, 5 runs (155 to 160 atoms): 68 to 224 s each on 16 vCPUs (AMD EPYC, Intel Xeon).", "RPBE single point in our DFT code, with a search for lower electronic states, 5 runs (155 to 160 atoms): 55 to 170 s each on 16 vCPUs (AMD EPYC, Intel Xeon).", "HSE06-D3(BJ) single point in our DFT code, with a search for lower electronic states, 2 runs (155 to 160 atoms): 26 to 29 s each on one H200.", "ωB97M-V single point in our DFT code, with a search for lower electronic states, 2 runs (155 to 160 atoms): 72 to 75 s each on one H200.", "HSE06-D3(BJ) single point in our DFT code, with a search for lower electronic states, 2 runs (160 atoms): 1,331 to 1,877 s each on 16 vCPUs (Intel Xeon).", "a run of our DFT code that needed more memory, 2 runs (160 atoms): 1,237 to 1,959 s each on 16 vCPUs (AMD EPYC, Intel Xeon).", "ωB97M-V single point in our DFT code, with a search for lower electronic states, 2 runs (160 atoms): 4,537 to 10,940 s each on 32 vCPUs (AMD EPYC 9755, Intel Xeon).", "search for a molecule's low forms with the learned potential OrbMol-v2, 6 runs (2 to 5 atoms): 13 to 18 s each on 8 vCPUs (AMD EPYC, Intel Xeon).", "r²SCAN+rVV10 relaxation of a molecule in our DFT code, with the learned potential OrbMol-v2 choosing the steps, 6 runs (2 to 5 atoms): 10 to 37 s each on 16 vCPUs (AMD EPYC).", "r²SCAN+rVV10 single point of a molecule in our DFT code, with a search for lower electronic states, 6 runs (2 to 5 atoms): 32 to 128 s each on 8 vCPUs (AMD EPYC).", "rev-vdW-DF2 single point of a molecule in our DFT code, with a search for lower electronic states, 6 runs (2 to 5 atoms): 16 to 40 s each on 8 vCPUs (AMD EPYC).", "RPBE single point of a molecule in our DFT code, with a search for lower electronic states, 6 runs (2 to 5 atoms): 8 to 22 s each on 8 vCPUs (AMD EPYC).", "HSE06-D3(BJ) single point of a molecule in our DFT code, with a search for lower electronic states, 5 runs (2 to 5 atoms): 19 to 55 s each on 8 vCPUs (AMD EPYC).", "ωB97M-V single point of a molecule in our DFT code, with a search for lower electronic states, 5 runs (2 to 5 atoms): 66 to 215 s each on 8 vCPUs (AMD EPYC).", "HSE06-D3(BJ) single point in our DFT code, with a search for lower electronic states (155 atoms): 26 s on one H100.", "ωB97M-V single point in our DFT code, with a search for lower electronic states (155 atoms): 77 s on one H100.", "HSE06-D3(BJ) single point of a molecule in our DFT code, with a search for lower electronic states (5 atoms): 11 s on one H200.", "ωB97M-V single point of a molecule in our DFT code, with a search for lower electronic states (5 atoms): 17 s on one H100.", "r²SCAN+rVV10 single point of the bulk crystal in our DFT code, with a search for lower electronic states (30 atoms): 32 s on 16 vCPUs (AMD EPYC).", "rev-vdW-DF2 single point of the bulk crystal in our DFT code, with a search for lower electronic states (30 atoms): 13 s on 16 vCPUs (AMD EPYC).", "RPBE single point of the bulk crystal in our DFT code, with a search for lower electronic states (30 atoms): 12 s on 16 vCPUs (AMD EPYC).", "HSE06-D3(BJ) single point of the bulk crystal in our DFT code, with a search for lower electronic states (30 atoms): 26 s on one H200.", "ωB97M-V single point of the bulk crystal in our DFT code, with a search for lower electronic states (30 atoms): 43 s on one H200."]}